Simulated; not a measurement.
{"formula": "C4H4ClN3", "space_group": "P2_1/c", "property": "orbital make-up of the electronic states", "method": {"name": "r²SCAN+rVV10, with Löwdin's projections of the states", "program": "our DFT code", "known_error": "In our tests on 61 crystals, our DFT code and VASP agreed within 0.05 eV on a centre and 1 point on a share nine times in ten, but another choice of orbitals often changes a share by 10 to 60% of itself, and typically moves a centre by 0.1 eV, or by 0.3 for an early metal's d and 0.7 for a metal's p."}, "notes": ["Our DFT code projects the states on free atoms' orbitals, made orthogonal by Löwdin's method, and our own script averages over energy, so counts and shares are approximate.", "A shell's centre is the mean energy of the middle 80% of its filled states, over all its element's atoms, and its marks are the means around their 10% and 90% points. Its count includes its share of the bonds, so a formally empty shell has one too.", "What a shell has below the lowest energy that is counted, as in the 2s bands of N, O and F, is left out, so its count can be short.", "Energies are from the valence-band top, and states are counted down to −12 eV. A shell may have gaps between its marks, so its centre is a mean and needn't be a level. Weight in a distant band can pull a mark far out, and the centre too.", "The shares of the highest filled and the lowest empty state are means over any states that are degenerate with them. Those within 0.3 eV can differ, since a flatter band nearby can outweigh that state.", "The rest of the states lies in shells that aren't named, such as most elements' outer s, or in no orbital, as between the atoms.", "The remaining notes are on the crystal's structure and ground state.", "In a crystal of molecules, the gap in r²SCAN+rVV10 was typically 35 to 45% narrower than by G₀W₀ in our tests."], "caution": "The crystal's structure or ground state is in some doubt; see the notes after the results.", "values": {"filled_shells": {"C 2p": {"electrons_per_atom": 2.5, "centre_eV": -5.62, "lower_mark_eV": -9.6, "upper_mark_eV": -1.7}, "H 1s": {"electrons_per_atom": 0.6, "centre_eV": -6.89, "lower_mark_eV": -10.0, "upper_mark_eV": -4.7}, "N 2p": {"electrons_per_atom": 3.6, "centre_eV": -4.63, "lower_mark_eV": -9.9, "upper_mark_eV": -0.5}, "Cl 3p": {"electrons_per_atom": 5.1, "centre_eV": -3.62, "lower_mark_eV": -7.2, "upper_mark_eV": -2.0}}, "shares_within_0.3_eV_of_the_valence_band_top_percent": {"N 2p": 65, "C 2p": 25, "Cl 3p": 8, "the rest": 2}, "shares_within_0.3_eV_of_the_conduction_band_bottom_percent": {"C 2p": 51, "N 2p": 43, "Cl 3p": 1, "the rest": 5}, "shares_of_the_highest_filled_state_percent": {"N 2p": 67, "C 2p": 24, "Cl 3p": 7, "the rest": 2}, "shares_of_the_lowest_empty_state_percent": {"C 2p": 53, "N 2p": 40, "Cl 3p": 1, "the rest": 6}}, "structure": {"cell": {"a": 7.057, "b": 6.555, "c": 10.996, "beta": 104.2}, "sites": [["C", "4e", 0.1772, 0.2181, 0.1331], ["C", "4e", 0.269, 0.1274, 0.7177], ["C", "4e", 0.2817, 0.5615, 0.0383], ["C", "4e", 0.3228, 0.5484, 0.1692], ["H", "4e", 0.0373, 0.5576, 0.6148], ["H", "4e", 0.1341, 0.0298, 0.2695], ["H", "4e", 0.2926, 0.151, 0.8179], ["H", "4e", 0.3906, 0.6744, 0.2274], ["N", "4e", 0.1263, 0.0395, 0.176], ["N", "4e", 0.1398, 0.2454, 0.0079], ["N", "4e", 0.1932, 0.0811, 0.4619], ["Cl", "4e", 0.3461, 0.7187, 0.4704]], "relaxed_in": "r²SCAN+rVV10", "starting_structure": "a measured one from the Crystallography Open Database"}, "ground_state": {"method": "r²SCAN+rVV10", "program": "our DFT code", "energy_above_hull_meV_per_atom": 341, "magnetic_order": "none"}, "notes_on_the_results": {"notes": ["The remaining notes are on the crystal's structure and ground state.", "Its volume ends 8% smaller and its cell's a ends 6% shorter than in the measured structure from which it began. The calculation leaves out thermal and zero-point expansion.", "Another structure of this formula, a measured one (COD 2233704) in space group P2_1/c too, made of separate C₄H₄N₃Cl molecules whose atoms are bonded differently, lies 94 meV per atom below the crystal."]}, "run_times": {"this_property": ["Our DFT code, r²SCAN+rVV10 single point with density of states (48 atoms, 48 k-points, 432-point k-mesh for the density of states): 50 s on 16 vCPUs (AMD EPYC)."]}}